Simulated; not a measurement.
{"formula": "Y2CrAgC", "space_group": "P4/mmm", "property": "magnetocrystalline anisotropy and orbital moments", "method": {"name": "r²SCAN with spin–orbit coupling, in the projected form, by second variation, summed by tetrahedra", "program": "dft", "known_error": "On 20 ferromagnetic metals in our tests, given their measured structures and orders, it had the measured easy direction for 16 and the anisotropy constant within a factor of two for 10, but another order can reverse its sign. r²SCAN has no unique form for spins that can tilt. On 60 random magnets with small cells, in the DFT code but with smearing, older PAW data and coarser k-meshes, the spin–orbit part in its multicollinear form, which we trust less, differed from the projected form's by a median of 21%, and had the other sign for 6. In the projected form, second variation came within 10% of self-consistent runs for 56 of the 58 of those that had both."}, "notes": ["The anisotropy is for 0 K, and includes the dipolar energy. We haven't tested the orbital moments against measurements.", "The remaining notes are on the crystal's structure and ground state.", "r²SCAN puts the magnetic metals Cr, Fe and Co too low in energy beside many of their compounds, so one that has been made can seem unstable, most of all where that element is among its competing phases.", "r²SCAN can give a metal moments that are too large, or that the real one lacks, and can choose the wrong order."], "structure": {"cell": {"a": 5.022, "c": 3.891}, "sites": [["Y", "2e", 0, 0.5, 0.5], ["Cr", "1a", 0, 0, 0], ["Ag", "1c", 0.5, 0.5, 0], ["C", "1b", 0, 0, 0.5]], "relaxed_in": "r²SCAN", "starting_structure": "a calculated one from the Alexandria database"}, "values": {"anisotropy_constant_MJ_per_m3": -0.72, "anisotropy_energy_meV_per_magnetic_atom": -0.44, "easy_plane_at_right_angles_to": "c", "direction_is_clear_of_the_k_point_error": true, "field_that_turns_it_out_of_the_plane_T": 6.0, "spin_magnetisation_T": 0.3, "orbital_moments_μB": {"spins along c": {"Y": -0.003, "Cr": -0.02, "Ag": -0.011}, "spins along a": {"Y": 0.004, "Cr": -0.024, "Ag": -0.007}}}, "ground_state": {"method": "r²SCAN", "program": "dft", "energy_above_hull_meV_per_atom": 14, "magnetic_order": "ferromagnetic"}, "notes_on_the_results": {"notes": ["Spin–orbit coupling is added to the collinear state by second variation. In r²SCAN the spin moments within atomic spheres are Y −0.03, Cr 2.31, Ag −0.04, C −0.23 μB.", "The spins lie in the plane at right angles to c. Along c they cost 0.44 meV per magnetic atom more, so K = −0.72 MJ/m³, to within about 0.01 from the k-points and how they are summed.", "In meV per magnetic atom, the energy along a less that along c is made of −0.44 from spin–orbit coupling in second variation with smearing, +0.00 from removing the smearing and +0.00 from the dipolar fields between the atoms (without a sample's shape). Half the change in each element's spin–orbit energy is Y +0.10, Cr −0.17, Ag −0.37, C +0.00. That splits what two elements cause together equally between them, and would add up to the first part if second order were exact.", "Orbital moments are means over a site's atoms, projected on orthogonalised (Löwdin) atomic orbitals, in second variation, and positive where parallel to the atom's spin.", "As a magnet it has no easy axis, and so no magnetic hardness.", "The dipolar part is summed over the spin density of the run without spin–orbit coupling. It leaves out each atom's field on itself, taking an atom to be all the points that lie nearest to it. With touching spheres as the atoms, it would be −0.03 meV per magnetic atom, in place of +0.00.", "In its projected form, r²SCAN sees the spin density only along the direction that is being tested, so a tilt of the spins away from that direction has no exchange field.", "The finest k-mesh has 3,456 points. The directions' energies are summed on it by tetrahedra, which have no smearing but converge more slowly with the k-mesh. The density, the spin and orbital moments and the elements' shares have a Gaussian smearing of 0.1 eV. The PAW data and the cutoff, of 528 eV, are the defaults of the DFT code."]}, "run_times": {"this_property": ["r²SCAN single point (5 atoms, 432 k-points, spin-polarised): 10 s on 4 vCPUs (Intel Xeon).", "NumPy and SciPy, dipolar sum over the spin density: 2 s on 4 vCPUs (Intel Xeon).", "r²SCAN single point with force-theorem magnetic anisotropy, continued from the converged state (5 atoms, 432 k-points, 3,456-point k-mesh for the non-self-consistent bands, spin-polarised): 59 s on 4 vCPUs (Intel Xeon).", "Together these used 4.7 vCPU-minutes."]}}